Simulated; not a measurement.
{"material": "amorphous Hf₅₀Zr₃₁Si₁₉ oxide", "nominal_atomic_percent": {"Hf": 16.67, "O": 66.67, "Si": 6.33, "Zr": 10.33}, "how_its_cells_were_made": "The learned potential PET-MAD-S 1.6 cooled 6 melts of about 100 atoms (starting temperature 4000 to 4400 K) at 88 to 97 K/ps, with its pressure corrected to DFT's, to 45% of their starting temperature, and then to 300 K in a few ps. VASP, in r²SCAN+rVV10 without spin, then relaxed each glass's atoms and volume at 0 K. Springs kept the hot anions from pairing. So fast a quench leaves more disorder than a real glass has, and the composition may really crystallise or unmix.", "cell": "Number 2 of 6. One cell's values scatter about the glass's.", "atoms_in_the_cell": {"Hf": 16, "O": 66, "Si": 7, "Zr": 10}, "structure": {"method": "A learned potential's quench, last relaxed in r²SCAN+rVV10 by our DFT code.", "cubic_cell_side_angstrom": 10.569, "positions_angstrom": {"Hf": [[6.34, 6.32, 4.03], [3.42, 4.68, 8.49], [3.1, 8.7, 4.05], [1.99, 8.5, 9.36], [0.82, 9.42, 6.56], [2.24, 1.36, 4.07], [6.94, 5.41, 8.68], [0.56, 5.03, 2.9], [3.46, 1.08, 7.97], [4.01, 9.89, 1.09], [5.86, 2.48, 4.87], [2.93, 3.73, 1.12], [8.82, 4.11, 5.47], [0.57, 2.52, 7.26], [9.49, 7.51, 9.6], [7.32, 9.2, 1.66]], "O": [[3.13, 5.14, 6.42], [9.4, 3.06, 0.71], [1.6, 8.3, 2.79], [9.67, 3.98, 3.52], [5.7, 4.53, 4.74], [8.59, 5.49, 10.26], [6.53, 0.53, 4.93], [7.9, 2.58, 4.32], [1.82, 10.15, 4.96], [5.18, 1.82, 6.96], [9.67, 2.73, 8.75], [3.39, 8.08, 0.1], [3.75, 2.82, 8.87], [1.6, 5.66, 4.46], [7.4, 2.75, 6.53], [10.45, 6.05, 8.7], [5.78, 8.71, 0.31], [6.29, 7.19, 5.87], [10.35, 0.5, 10.5], [6.95, 2.22, 0.55], [5.14, 5.72, 7.92], [2.22, 1.8, 6.29], [9.42, 10.36, 4.47], [0.15, 8.68, 8.49], [2.53, 6.83, 8.26], [0.53, 7.94, 0.35], [5.08, 8.46, 8.0], [4.74, 9.22, 5.36], [1.43, 4.13, 8.42], [0.05, 4.5, 6.3], [6.93, 8.77, 3.76], [10.15, 6.68, 2.48], [4.7, 0.18, 9.41], [6.43, 7.01, 2.09], [6.04, 2.59, 2.81], [1.54, 1.35, 8.72], [7.79, 7.56, 8.45], [7.5, 9.36, 6.33], [5.8, 0.17, 1.73], [1.52, 2.49, 0.38], [4.26, 8.35, 2.4], [2.24, 10.36, 0.09], [3.9, 2.61, 4.5], [6.21, 5.95, 10.54], [2.46, 9.73, 7.81], [10.31, 7.65, 6.14], [9.92, 2.32, 5.68], [4.17, 2.09, 1.05], [6.53, 3.48, 8.84], [8.24, 6.03, 4.7], [8.31, 7.58, 0.78], [10.14, 0.33, 7.08], [9.75, 9.26, 2.19], [4.26, 6.74, 4.48], [7.3, 0.94, 8.35], [3.61, 5.19, 10.42], [8.14, 5.33, 7.09], [3.32, 0.08, 2.97], [7.92, 10.02, 10.39], [1.12, 4.92, 0.92], [7.58, 4.93, 2.1], [2.36, 7.83, 5.89], [0.57, 1.07, 2.94], [8.51, 0.81, 2.17], [3.99, 5.21, 2.35], [2.11, 3.49, 3.04]], "Si": [[6.51, 2.27, 7.81], [9.81, 0.17, 2.94], [0.26, 8.04, 1.97], [1.26, 1.05, 10.3], [7.52, 6.11, 0.99], [6.34, 9.49, 5.11], [5.68, 1.78, 1.47]], "Zr": [[1.19, 6.11, 6.68], [6.29, 9.56, 9.05], [8.55, 0.84, 5.88], [4.3, 7.26, 6.66], [3.46, 4.72, 4.35], [8.66, 1.43, 10.14], [10.47, 4.3, 9.93], [8.15, 3.01, 2.34], [4.57, 6.74, 1.02], [8.27, 7.31, 6.37]]}}, "density": {"method": "The volume that VASP's r²SCAN+rVV10 gave after the learned potential's quench.", "known_error": "It was 4% from the measured density (root mean square) in 45 oxide glasses and dense films.", "g_per_cm3": 7.06}, "thermal_conductivity": {"method": "Calculated by the harmonic theory of Allen and Feldman, in r²SCAN+rVV10 without spin, by our plane-wave PAW DFT code. That relaxed the cell's atoms again at its volume, to 0.003 eV/Å, and found its force constants by perturbation theory, at 500 eV and Γ. They were interpolated to 4×4×4 wavevectors, with the long-ranged forces of the Born charges. A mode's diffusivity sums its couplings to the others by the heat flux, and we gave that sum's delta function a Gaussian's standard deviation of 1.2 meV, which is four spacings of the lower half of the modes. The modes have Bose–Einstein statistics, and the structure is frozen at every temperature. Anharmonicity, the long free paths of sound waves, any electrons' heat and a film's interfaces are left out.", "known_error": "It usually reads low, and it failed its check on films. For about 55 bulk oxide glasses at room temperature, it gave a median 0.8 of the measured value, and 0.65 to 1.1 for eight in ten. About a quarter of those were measured as diffusivities, which we multiplied by our own heat capacities. For 19 oxide and nitride films the median was 0.8 too, but that range was 0.5 to 1.6, and it predicted the changes between one laboratory's films no better than assuming none. In–Zn and In–Ga–Zn oxides read 0.45 to 0.75, and no oxide of Hf or Zr could be checked. Other temperatures are nearly unchecked, and the cold values can be much lower still, as Si₃N₄'s was at 100 K.", "at_300_k_w_per_m_k": 0.823, "along_x_y_and_z_at_300_k_w_per_m_k": [0.85, 0.823, 0.796], "by_temperature_w_per_m_k": {"100 K": 0.383, "150 K": 0.546, "200 K": 0.668, "250 K": 0.758, "300 K": 0.823, "400 K": 0.905, "500 K": 0.953, "600 K": 0.982}}, "dielectric_response": {"method": "Perturbation theory in r²SCAN+rVV10 by our DFT code, on a shifted 2×2×2 mesh, with the ions' part from the harmonic modes at Γ. One soft mode can dominate that part in a cell.", "known_error": "These weren't themselves checked against measurements. In 356 oxide cells both constants were a median 2% above those of a method in VASP, whose static constant erred by about 25% against measured oxides. That one was 1.6 to 1.8 times too high for five of nine films with much La or Zr, and only 0.4 to 0.6 of the four highest measured constants, those of Nb₂O₅, SrTa₂O₆, LaLuO₃ and a bismuth borate.", "electronic_dielectric_constant": 4.18, "static_dielectric_constant": 18.8, "mean_born_charges_e": {"Hf": 5.02, "O": -2.38, "Si": 3.65, "Zr": 5.1}}, "run_times": ["r²SCAN+rVV10 relaxation, perturbation theory with a field and Allen–Feldman sums in our DFT code (99 atoms): 657 s on 16 vCPUs (AMD EPYC)."]}